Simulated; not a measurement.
{"formula": "Co3Se4", "space_group": "Fd-3m", "property": "band gap and magnetic moments under pressure", "method": {"name": "r²SCAN, from cells of slightly less and more volume with the shape and atoms relaxed, at 0 K", "program": "dft", "known_error": "In our tests of r²SCAN on nine mostly stiff crystals without moments, the gap's dE/d ln V was on average 1.0 eV from the measured one and its dE/dP 7 meV per GPa, though a soft crystal's error per GPa can be many times that, and those tests say nothing of a magnet's slopes."}, "notes": ["The remaining notes are on the crystal's structure and ground state.", "r²SCAN's large moments can open a gap in a chalcogenide or pnictide of Fe, Co or Ni that is really a metal, as FeSe is, though a real gap may also be over twice as wide.", "r²SCAN can choose the wrong magnetic order, or give one to a crystal that really has none."], "caution": "The crystal's structure or ground state is in some doubt; see the notes after the results.", "values": {"gap_slope_with_pressure_meV_per_GPa": -30.4, "gap_slope_with_log_volume_eV": 2.73, "least_direct_gap_slope_with_log_volume_eV": 2.34, "log_moment_slope_with_log_volume": 1.03, "hydrostatic_bulk_modulus_GPa": 89.7}, "structure": {"origin_choice": 2, "cell": {"a": 9.983}, "sites": [["Co", "8a", 0.125, 0.125, 0.125], ["Co", "16d", 0.5, 0.5, 0.5], ["Se", "32e", 0.2618, 0.2618, 0.2618]], "relaxed_in": "r²SCAN", "starting_structure": "a calculated one from the Materials Project"}, "ground_state": {"method": "r²SCAN", "program": "dft", "energy_above_hull_meV_per_atom": 0, "band_gap_eV": 0.34, "magnetic_order": "antiferromagnetic", "kind_of_order_is_decided_in_this_method": false}, "notes_on_the_results": {"notes": ["With 1% less and more volume (steps of 0.01 in ln V), and the shape and atoms relaxed, in the same magnetic order, the pressure changes by +0.91 and −0.88 GPa, which is a bulk modulus of 89.7 GPa.", "The r²SCAN gap changes by −28 meV when squeezed and by +27 meV when stretched, so dE/d ln V is 2.73 eV and dE/dP is −30.4 meV per GPa.", "The least direct gap changes by −24 meV when squeezed and by +23 meV when stretched, so its dE/d ln V is 2.34 eV and its dE/dP is −26.1 meV per GPa.", "The integral of the spin density's size, which is 0.35 μB per atom, changes by −1.06% when squeezed and by +0.99% when stretched, so d ln m/d ln V is 1.03.", "The remaining notes are on the crystal's structure and ground state.", "The magnetic order is undecided, since the states that were compared may fill their orbitals differently."]}, "run_times": {"this_property": ["r²SCAN relaxation in a fixed cell, 3 runs (14 atoms, 6×6×6 k-mesh, spin-polarised): from 24 s (2 steps) to 26 s (3 steps) on 16 vCPUs (AMD EPYC), summing to 74 s.", "r²SCAN single point with band energies, 3 runs (14 atoms, 6×6×6 k-mesh, bands at 10 k-points, spin-polarised): 51 to 52 s each on 4 vCPUs (Intel Xeon), summing to 2.6 min.", "Together these used 30 vCPU-minutes."]}}